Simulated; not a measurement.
{"series": "A molecule breaks one of a surface atom's bonds (the etchant: HCl; the proton's relay: none; the surface: β-Si₃N₄(0001) with 6.0 NH₂ and 6.0 NH per nm²; the site: 1; the bond: to NH₂; the atom's end groups: (NH₂); the atom's bonds to the solid: 3)", "what_changes": "the reacting element", "about": "These values are gathered from the members' own records, and the series may have further members that aren't given here. A pair of members is compared in the methods that have both. The methods disagree on it if two put it in opposite orders, each by more than any stated margin, and it's otherwise too close to tell if one is within that margin. Signs are counted likewise. A percentage is null where the mean size is within the margin. Agreement between methods doesn't show that they're right.", "quantities": [{"quantity": "the barrier from the lowest earlier minimum on the surface to the saddle, in eV", "methods_and_checks": [{"for": ["Ge", "Sn", "Ti", "Zr"], "about": "Plane-wave PAW DFT on slabs in VASP 6.6.1, with no zero-point terms. A learned potential proposed the structures, r²SCAN+rVV10 converged them, and any other method is a single point on those. Where 17 saddles from the same search were set against experiments, mostly for small molecules on silicon and metals, r²SCAN+rVV10's energy from the gas was off by 0.38 eV on average (70% of their mean size), and too low in 16. Against seven measured activation energies of eliminations from silanes, halodisilanes and germanes in the gas, r²SCAN+rVV10 with zero-point terms was off by 0.18 eV on average (8%), and missed our mark on the changes between like reactions (0.28 eV off, or about 100% of their mean size). On those molecules ωB97M-V (7%) and CCSD(T) (5%) met our marks. The highest step of one atom's removal didn't predict the measured activation energies of eight whole etches of Si and SiO₂, and missed our mark. Three of those, all by halogens or their atoms, had a stage for which no path to a stable product was found, and the other five were off by 0.8 eV on average (about 80%). These checks, and any counts of repeated searches, are from calculations in our DFT code, another code. The quickest 26 of 28 steps that were searched afresh in both codes had the same sort of outcome, though in one a search found only a part of the path. Their r²SCAN+rVV10 barriers and other energies differed by a mean 0.018 eV (under 2%), and by at most 0.05 eV but for two reaction energies (0.13 and 0.28 eV), whose searches probably found different products. The other 2 weren't compared. RPBE has no dispersion term, so can put a state that dispersion binds, as it does a large adsorbed molecule, far too high. The methods' agreement is therefore also counted without it. A value “on a cluster” is a hybrid's on the slab, corrected to the named method on a cluster that is cut from it, and so isn't independent of that hybrid's."}, {"for": ["Hf"], "about": "Plane-wave PAW DFT on slabs in VASP 6.6.1, with no zero-point terms. A learned potential proposed the structures, r²SCAN+rVV10 converged them, and any other method is a single point on those. Where 17 saddles from the same search were set against experiments, mostly for small molecules on silicon and metals, r²SCAN+rVV10's energy from the gas was off by 0.38 eV on average (70% of their mean size), and too low in 16. Against seven measured activation energies of eliminations from silanes, halodisilanes and germanes in the gas, r²SCAN+rVV10 with zero-point terms was off by 0.18 eV on average (8%), and missed our mark on the changes between like reactions (0.28 eV off, or about 100% of their mean size). On those molecules ωB97M-V (7%) and CCSD(T) (5%) met our marks. The highest step of one atom's removal didn't predict the measured activation energies of eight whole etches of Si and SiO₂, and missed our mark. Three of those, all by halogens or their atoms, had a stage for which no path to a stable product was found, and the other five were off by 0.8 eV on average (about 80%). These checks, and any counts of repeated searches, are from calculations in our DFT code, another code. The quickest 26 of 28 steps that were searched afresh in both codes had the same sort of outcome, though in one a search found only a part of the path. Their r²SCAN+rVV10 barriers and other energies differed by a mean 0.018 eV (under 2%), and by at most 0.05 eV but for two reaction energies (0.13 and 0.28 eV), whose searches probably found different products. The other 2 weren't compared. RPBE has no dispersion term, so can put a state that dispersion binds, as it does a large adsorbed molecule, far too high. The methods' agreement is therefore also counted without it."}], "members": [{"member": "Ge", "note": "Its own record lists a doubt. Its path starts with one bond already parted, for which no saddle was located. In its adsorbed complex a proton is shared or has passed to a base.", "r²SCAN+rVV10": 1.28, "CCSD(T) on a cluster": 1.42, "HSE06-D3(BJ)": 1.39, "rev-vdW-DF2": 1.17, "RPBE": 1.3, "ωB97M-V on a cluster": 1.33}, {"member": "Hf", "note": "Its own record lists a doubt. Its path starts with one bond already parted, for which no saddle was located. Its saddle is very loose, or another motion's.", "r²SCAN+rVV10": 0.37, "HSE06-D3(BJ)": 0.34, "rev-vdW-DF2": 0.33, "RPBE": 0.2}, {"member": "Sn", "note": "Its own record lists a doubt. Its path starts with one bond already parted, for which no saddle was located.", "r²SCAN+rVV10": 0.25, "CCSD(T) on a cluster": 0.31, "HSE06-D3(BJ)": 0.28, "rev-vdW-DF2": 0.17, "RPBE": 0.13, "ωB97M-V on a cluster": 0.29}, {"member": "Ti", "note": "Only a later part of the step has a saddle. In its adsorbed complex a proton is shared or has passed to a base."}, {"member": "Zr", "note": "Its own record lists a doubt. Its path starts with one bond already parted, for which no saddle was located. Its saddle is very loose, or another motion's.", "r²SCAN+rVV10": 0.37, "HSE06-D3(BJ)": 0.35, "rev-vdW-DF2": 0.34, "RPBE": 0.21, "ωB97M-V on a cluster": 0.42}], "agreement": {"margin": 0.03, "all methods but CCSD(T) on a cluster and RPBE and ωB97M-V on a cluster": {"on_each_member's_sign": {"agree": 4, "disagree": 0}, "on_each_pair's_order": {"agree": 5, "disagree": 0, "too_close_to_tell": 1}}, "all methods": {"on_each_member's_sign": {"agree": 4, "disagree": 0}, "on_each_pair's_order": {"agree": 5, "disagree": 0, "too_close_to_tell": 1}}, "HSE06-D3(BJ) against r²SCAN+rVV10": {"on_each_member's_sign": {"agree": 4, "disagree": 0}, "on_each_pair's_order": {"agree": 5, "disagree": 0, "too_close_to_tell": 1}, "mean_difference": 0.0225, "mean_absolute_difference_as_percent_of_the_mean_size": 8.4, "mean_absolute_difference_in_changes_between_members_as_percent_of_their_mean_size": 15.2}, "rev-vdW-DF2 against r²SCAN+rVV10": {"on_each_member's_sign": {"agree": 4, "disagree": 0}, "on_each_pair's_order": {"agree": 5, "disagree": 0, "too_close_to_tell": 1}, "mean_difference": -0.065, "mean_absolute_difference_as_percent_of_the_mean_size": 11.5, "mean_absolute_difference_in_changes_between_members_as_percent_of_their_mean_size": 9.1}, "RPBE against r²SCAN+rVV10": {"on_each_member's_sign": {"agree": 4, "disagree": 0}, "on_each_pair's_order": {"agree": 5, "disagree": 0, "too_close_to_tell": 1}, "mean_difference": -0.107, "mean_absolute_difference_as_percent_of_the_mean_size": 20.7, "mean_absolute_difference_in_changes_between_members_as_percent_of_their_mean_size": 19.7}, "ωB97M-V on a cluster against r²SCAN+rVV10": {"on_each_member's_sign": {"agree": 3, "disagree": 0}, "on_each_pair's_order": {"agree": 3, "disagree": 0}, "mean_difference": 0.0467, "mean_absolute_difference_as_percent_of_the_mean_size": 7.4, "mean_absolute_difference_in_changes_between_members_as_percent_of_their_mean_size": 1.0}, "CCSD(T) on a cluster against r²SCAN+rVV10": {"on_each_member's_sign": {"agree": 2, "disagree": 0}, "on_each_pair's_order": {"agree": 1, "disagree": 0}, "mean_difference": 0.1, "mean_absolute_difference_as_percent_of_the_mean_size": 13.1, "mean_absolute_difference_in_changes_between_members_as_percent_of_their_mean_size": 7.8}}}, {"quantity": "the largest rise on the whole way from the reactants to the products, any desorption included, in eV", "methods_and_checks": [{"for": ["Ge", "Sn", "Ti", "Zr"], "about": "Plane-wave PAW DFT on slabs in VASP 6.6.1, with no zero-point terms. A learned potential proposed the structures, r²SCAN+rVV10 converged them, and any other method is a single point on those. Where 17 saddles from the same search were set against experiments, mostly for small molecules on silicon and metals, r²SCAN+rVV10's energy from the gas was off by 0.38 eV on average (70% of their mean size), and too low in 16. Against seven measured activation energies of eliminations from silanes, halodisilanes and germanes in the gas, r²SCAN+rVV10 with zero-point terms was off by 0.18 eV on average (8%), and missed our mark on the changes between like reactions (0.28 eV off, or about 100% of their mean size). On those molecules ωB97M-V (7%) and CCSD(T) (5%) met our marks. The highest step of one atom's removal didn't predict the measured activation energies of eight whole etches of Si and SiO₂, and missed our mark. Three of those, all by halogens or their atoms, had a stage for which no path to a stable product was found, and the other five were off by 0.8 eV on average (about 80%). These checks, and any counts of repeated searches, are from calculations in our DFT code, another code. The quickest 26 of 28 steps that were searched afresh in both codes had the same sort of outcome, though in one a search found only a part of the path. Their r²SCAN+rVV10 barriers and other energies differed by a mean 0.018 eV (under 2%), and by at most 0.05 eV but for two reaction energies (0.13 and 0.28 eV), whose searches probably found different products. The other 2 weren't compared. RPBE has no dispersion term, so can put a state that dispersion binds, as it does a large adsorbed molecule, far too high. The methods' agreement is therefore also counted without it. A value “on a cluster” is a hybrid's on the slab, corrected to the named method on a cluster that is cut from it, and so isn't independent of that hybrid's."}, {"for": ["Hf"], "about": "Plane-wave PAW DFT on slabs in VASP 6.6.1, with no zero-point terms. A learned potential proposed the structures, r²SCAN+rVV10 converged them, and any other method is a single point on those. Where 17 saddles from the same search were set against experiments, mostly for small molecules on silicon and metals, r²SCAN+rVV10's energy from the gas was off by 0.38 eV on average (70% of their mean size), and too low in 16. Against seven measured activation energies of eliminations from silanes, halodisilanes and germanes in the gas, r²SCAN+rVV10 with zero-point terms was off by 0.18 eV on average (8%), and missed our mark on the changes between like reactions (0.28 eV off, or about 100% of their mean size). On those molecules ωB97M-V (7%) and CCSD(T) (5%) met our marks. The highest step of one atom's removal didn't predict the measured activation energies of eight whole etches of Si and SiO₂, and missed our mark. Three of those, all by halogens or their atoms, had a stage for which no path to a stable product was found, and the other five were off by 0.8 eV on average (about 80%). These checks, and any counts of repeated searches, are from calculations in our DFT code, another code. The quickest 26 of 28 steps that were searched afresh in both codes had the same sort of outcome, though in one a search found only a part of the path. Their r²SCAN+rVV10 barriers and other energies differed by a mean 0.018 eV (under 2%), and by at most 0.05 eV but for two reaction energies (0.13 and 0.28 eV), whose searches probably found different products. The other 2 weren't compared. RPBE has no dispersion term, so can put a state that dispersion binds, as it does a large adsorbed molecule, far too high. The methods' agreement is therefore also counted without it."}], "members": [{"member": "Ge", "note": "Its own record lists a doubt. Its path starts with one bond already parted, for which no saddle was located. In its adsorbed complex a proton is shared or has passed to a base.", "r²SCAN+rVV10": 1.28, "CCSD(T) on a cluster": 1.42, "HSE06-D3(BJ)": 1.39, "rev-vdW-DF2": 1.17, "RPBE": 1.3, "ωB97M-V on a cluster": 1.33}, {"member": "Hf", "note": "Its own record lists a doubt. Its path starts with one bond already parted, for which no saddle was located.", "r²SCAN+rVV10": 0.53, "HSE06-D3(BJ)": 0.45, "rev-vdW-DF2": 0.42, "RPBE": 0.2}, {"member": "Sn", "note": "Its own record lists a doubt. Its path starts with one bond already parted, for which no saddle was located.", "r²SCAN+rVV10": 0.25, "CCSD(T) on a cluster": 0.31, "HSE06-D3(BJ)": 0.28, "rev-vdW-DF2": 0.17, "RPBE": 0.13, "ωB97M-V on a cluster": 0.29}, {"member": "Ti", "note": "Only a later part of the step has a saddle. In its adsorbed complex a proton is shared or has passed to a base."}, {"member": "Zr", "note": "Its own record lists a doubt. Its path starts with one bond already parted, for which no saddle was located.", "r²SCAN+rVV10": 0.57, "HSE06-D3(BJ)": 0.5, "rev-vdW-DF2": 0.46, "RPBE": 0.21, "ωB97M-V on a cluster": 0.55}], "agreement": {"margin": 0.03, "all methods but CCSD(T) on a cluster and RPBE and ωB97M-V on a cluster": {"on_each_member's_sign": {"agree": 4, "disagree": 0}, "on_each_pair's_order": {"agree": 6, "disagree": 0}}, "all methods": {"on_each_member's_sign": {"agree": 4, "disagree": 0}, "on_each_pair's_order": {"agree": 5, "disagree": 0, "too_close_to_tell": 1}}, "HSE06-D3(BJ) against r²SCAN+rVV10": {"on_each_member's_sign": {"agree": 4, "disagree": 0}, "on_each_pair's_order": {"agree": 6, "disagree": 0}, "mean_difference": -0.0025, "mean_absolute_difference_as_percent_of_the_mean_size": 11.0, "mean_absolute_difference_in_changes_between_members_as_percent_of_their_mean_size": 21.4}, "rev-vdW-DF2 against r²SCAN+rVV10": {"on_each_member's_sign": {"agree": 4, "disagree": 0}, "on_each_pair's_order": {"agree": 6, "disagree": 0}, "mean_difference": -0.103, "mean_absolute_difference_as_percent_of_the_mean_size": 15.6, "mean_absolute_difference_in_changes_between_members_as_percent_of_their_mean_size": 2.9}, "RPBE against r²SCAN+rVV10": {"on_each_member's_sign": {"agree": 4, "disagree": 0}, "on_each_pair's_order": {"agree": 5, "disagree": 0, "too_close_to_tell": 1}, "mean_difference": -0.198, "mean_absolute_difference_as_percent_of_the_mean_size": 31.6, "mean_absolute_difference_in_changes_between_members_as_percent_of_their_mean_size": 43.1}, "ωB97M-V on a cluster against r²SCAN+rVV10": {"on_each_member's_sign": {"agree": 3, "disagree": 0}, "on_each_pair's_order": {"agree": 3, "disagree": 0}, "mean_difference": 0.0233, "mean_absolute_difference_as_percent_of_the_mean_size": 5.2, "mean_absolute_difference_in_changes_between_members_as_percent_of_their_mean_size": 6.8}, "CCSD(T) on a cluster against r²SCAN+rVV10": {"on_each_member's_sign": {"agree": 2, "disagree": 0}, "on_each_pair's_order": {"agree": 1, "disagree": 0}, "mean_difference": 0.1, "mean_absolute_difference_as_percent_of_the_mean_size": 13.1, "mean_absolute_difference_in_changes_between_members_as_percent_of_their_mean_size": 7.8}}}, {"quantity": "the saddle's energy from the gas, in eV", "methods_and_checks": [{"for": ["Ge", "Sn", "Ti", "Zr"], "about": "Plane-wave PAW DFT on slabs in VASP 6.6.1, with no zero-point terms. A learned potential proposed the structures, r²SCAN+rVV10 converged them, and any other method is a single point on those. Where 17 saddles from the same search were set against experiments, mostly for small molecules on silicon and metals, r²SCAN+rVV10's energy from the gas was off by 0.38 eV on average (70% of their mean size), and too low in 16. Against seven measured activation energies of eliminations from silanes, halodisilanes and germanes in the gas, r²SCAN+rVV10 with zero-point terms was off by 0.18 eV on average (8%), and missed our mark on the changes between like reactions (0.28 eV off, or about 100% of their mean size). On those molecules ωB97M-V (7%) and CCSD(T) (5%) met our marks. The highest step of one atom's removal didn't predict the measured activation energies of eight whole etches of Si and SiO₂, and missed our mark. Three of those, all by halogens or their atoms, had a stage for which no path to a stable product was found, and the other five were off by 0.8 eV on average (about 80%). These checks, and any counts of repeated searches, are from calculations in our DFT code, another code. The quickest 26 of 28 steps that were searched afresh in both codes had the same sort of outcome, though in one a search found only a part of the path. Their r²SCAN+rVV10 barriers and other energies differed by a mean 0.018 eV (under 2%), and by at most 0.05 eV but for two reaction energies (0.13 and 0.28 eV), whose searches probably found different products. The other 2 weren't compared. RPBE has no dispersion term, so can put a state that dispersion binds, as it does a large adsorbed molecule, far too high. The methods' agreement is therefore also counted without it. A value “on a cluster” is a hybrid's on the slab, corrected to the named method on a cluster that is cut from it, and so isn't independent of that hybrid's."}, {"for": ["Hf"], "about": "Plane-wave PAW DFT on slabs in VASP 6.6.1, with no zero-point terms. A learned potential proposed the structures, r²SCAN+rVV10 converged them, and any other method is a single point on those. Where 17 saddles from the same search were set against experiments, mostly for small molecules on silicon and metals, r²SCAN+rVV10's energy from the gas was off by 0.38 eV on average (70% of their mean size), and too low in 16. Against seven measured activation energies of eliminations from silanes, halodisilanes and germanes in the gas, r²SCAN+rVV10 with zero-point terms was off by 0.18 eV on average (8%), and missed our mark on the changes between like reactions (0.28 eV off, or about 100% of their mean size). On those molecules ωB97M-V (7%) and CCSD(T) (5%) met our marks. The highest step of one atom's removal didn't predict the measured activation energies of eight whole etches of Si and SiO₂, and missed our mark. Three of those, all by halogens or their atoms, had a stage for which no path to a stable product was found, and the other five were off by 0.8 eV on average (about 80%). These checks, and any counts of repeated searches, are from calculations in our DFT code, another code. The quickest 26 of 28 steps that were searched afresh in both codes had the same sort of outcome, though in one a search found only a part of the path. Their r²SCAN+rVV10 barriers and other energies differed by a mean 0.018 eV (under 2%), and by at most 0.05 eV but for two reaction energies (0.13 and 0.28 eV), whose searches probably found different products. The other 2 weren't compared. RPBE has no dispersion term, so can put a state that dispersion binds, as it does a large adsorbed molecule, far too high. The methods' agreement is therefore also counted without it."}], "members": [{"member": "Ge", "note": "Its own record lists a doubt. Its path starts with one bond already parted, for which no saddle was located. In its adsorbed complex a proton is shared or has passed to a base.", "r²SCAN+rVV10": 0.17, "CCSD(T) on a cluster": 0.52, "HSE06-D3(BJ)": 0.29, "rev-vdW-DF2": 0.17, "RPBE": 0.72, "ωB97M-V on a cluster": 0.34}, {"member": "Hf", "note": "Its own record lists a doubt. Its path starts with one bond already parted, for which no saddle was located. Its saddle is very loose, or another motion's.", "r²SCAN+rVV10": -1.61, "HSE06-D3(BJ)": -1.59, "rev-vdW-DF2": -1.49, "RPBE": -1.06}, {"member": "Sn", "note": "Its own record lists a doubt. Its path starts with one bond already parted, for which no saddle was located.", "r²SCAN+rVV10": -0.94, "CCSD(T) on a cluster": -0.67, "HSE06-D3(BJ)": -0.82, "rev-vdW-DF2": -0.86, "RPBE": -0.32, "ωB97M-V on a cluster": -0.79}, {"member": "Ti", "note": "Only a later part of the step has a saddle. In its adsorbed complex a proton is shared or has passed to a base."}, {"member": "Zr", "note": "Its own record lists a doubt. Its path starts with one bond already parted, for which no saddle was located. Its saddle is very loose, or another motion's.", "r²SCAN+rVV10": -1.72, "HSE06-D3(BJ)": -1.68, "rev-vdW-DF2": -1.58, "RPBE": -1.15, "ωB97M-V on a cluster": -1.61}], "agreement": {"margin": 0.03, "all methods but CCSD(T) on a cluster and RPBE and ωB97M-V on a cluster": {"on_each_member's_sign": {"agree": 4, "disagree": 0}, "on_each_pair's_order": {"agree": 6, "disagree": 0}}, "all methods": {"on_each_member's_sign": {"agree": 4, "disagree": 0}, "on_each_pair's_order": {"agree": 6, "disagree": 0}}, "HSE06-D3(BJ) against r²SCAN+rVV10": {"on_each_member's_sign": {"agree": 4, "disagree": 0}, "on_each_pair's_order": {"agree": 6, "disagree": 0}, "mean_difference": 0.075, "mean_absolute_difference_as_percent_of_the_mean_size": 6.8, "mean_absolute_difference_in_changes_between_members_as_percent_of_their_mean_size": 6.0}, "rev-vdW-DF2 against r²SCAN+rVV10": {"on_each_member's_sign": {"agree": 4, "disagree": 0}, "on_each_pair's_order": {"agree": 6, "disagree": 0}, "mean_difference": 0.085, "mean_absolute_difference_as_percent_of_the_mean_size": 7.7, "mean_absolute_difference_in_changes_between_members_as_percent_of_their_mean_size": 7.3}, "RPBE against r²SCAN+rVV10": {"on_each_member's_sign": {"agree": 4, "disagree": 0}, "on_each_pair's_order": {"agree": 6, "disagree": 0}, "mean_difference": 0.573, "mean_absolute_difference_as_percent_of_the_mean_size": 51.6, "mean_absolute_difference_in_changes_between_members_as_percent_of_their_mean_size": 3.6}, "ωB97M-V on a cluster against r²SCAN+rVV10": {"on_each_member's_sign": {"agree": 3, "disagree": 0}, "on_each_pair's_order": {"agree": 3, "disagree": 0}, "mean_difference": 0.143, "mean_absolute_difference_as_percent_of_the_mean_size": 15.2, "mean_absolute_difference_in_changes_between_members_as_percent_of_their_mean_size": 3.2}, "CCSD(T) on a cluster against r²SCAN+rVV10": {"on_each_member's_sign": {"agree": 2, "disagree": 0}, "on_each_pair's_order": {"agree": 1, "disagree": 0}, "mean_difference": 0.31, "mean_absolute_difference_as_percent_of_the_mean_size": 55.9, "mean_absolute_difference_in_changes_between_members_as_percent_of_their_mean_size": 7.2}}}, {"quantity": "the adsorption energy, in eV", "methods_and_checks": ["Plane-wave PAW DFT on slabs in VASP 6.6.1, with no zero-point terms. A learned potential proposed the structures, r²SCAN+rVV10 converged them, and any other method is a single point on those. Where 17 saddles from the same search were set against experiments, mostly for small molecules on silicon and metals, r²SCAN+rVV10's energy from the gas was off by 0.38 eV on average (70% of their mean size), and too low in 16. Against seven measured activation energies of eliminations from silanes, halodisilanes and germanes in the gas, r²SCAN+rVV10 with zero-point terms was off by 0.18 eV on average (8%), and missed our mark on the changes between like reactions (0.28 eV off, or about 100% of their mean size). On those molecules ωB97M-V (7%) and CCSD(T) (5%) met our marks. The highest step of one atom's removal didn't predict the measured activation energies of eight whole etches of Si and SiO₂, and missed our mark. Three of those, all by halogens or their atoms, had a stage for which no path to a stable product was found, and the other five were off by 0.8 eV on average (about 80%). These checks, and any counts of repeated searches, are from calculations in our DFT code, another code. The quickest 26 of 28 steps that were searched afresh in both codes had the same sort of outcome, though in one a search found only a part of the path. Their r²SCAN+rVV10 barriers and other energies differed by a mean 0.018 eV (under 2%), and by at most 0.05 eV but for two reaction energies (0.13 and 0.28 eV), whose searches probably found different products. The other 2 weren't compared. RPBE has no dispersion term, so can put a state that dispersion binds, as it does a large adsorbed molecule, far too high. The methods' agreement is therefore also counted without it. A value “on a cluster” is a hybrid's on the slab, corrected to the named method on a cluster that is cut from it, and so isn't independent of that hybrid's."], "members": [{"member": "Ge", "note": "Its own record lists a doubt. Its path starts with one bond already parted, for which no saddle was located. In its adsorbed complex a proton is shared or has passed to a base.", "r²SCAN+rVV10": -1.12, "CCSD(T) on a cluster": -0.9, "HSE06-D3(BJ)": -1.11, "rev-vdW-DF2": -1.01, "RPBE": -0.52, "ωB97M-V on a cluster": -0.99}, {"member": "Ti", "note": "Its own record lists a doubt. Its path starts with one bond already parted, for which no saddle was located. In its adsorbed complex a proton is shared or has passed to a base.", "r²SCAN+rVV10": -1.55, "HSE06-D3(BJ)": -1.54, "rev-vdW-DF2": -1.46, "RPBE": -0.98}], "agreement": {"margin": 0.03, "all methods but CCSD(T) on a cluster and RPBE and ωB97M-V on a cluster": {"on_each_member's_sign": {"agree": 2, "disagree": 0}, "on_each_pair's_order": {"agree": 1, "disagree": 0}}, "all methods": {"on_each_member's_sign": {"agree": 2, "disagree": 0}, "on_each_pair's_order": {"agree": 1, "disagree": 0}}, "HSE06-D3(BJ) against r²SCAN+rVV10": {"on_each_member's_sign": {"agree": 2, "disagree": 0}, "on_each_pair's_order": {"agree": 1, "disagree": 0}, "mean_difference": 0.01, "mean_absolute_difference_as_percent_of_the_mean_size": 0.7, "mean_absolute_difference_in_changes_between_members_as_percent_of_their_mean_size": 0.0}, "rev-vdW-DF2 against r²SCAN+rVV10": {"on_each_member's_sign": {"agree": 2, "disagree": 0}, "on_each_pair's_order": {"agree": 1, "disagree": 0}, "mean_difference": 0.1, "mean_absolute_difference_as_percent_of_the_mean_size": 7.5, "mean_absolute_difference_in_changes_between_members_as_percent_of_their_mean_size": 4.7}, "RPBE against r²SCAN+rVV10": {"on_each_member's_sign": {"agree": 2, "disagree": 0}, "on_each_pair's_order": {"agree": 1, "disagree": 0}, "mean_difference": 0.585, "mean_absolute_difference_as_percent_of_the_mean_size": 43.8, "mean_absolute_difference_in_changes_between_members_as_percent_of_their_mean_size": 7.0}}}, {"quantity": "the reaction energy, in eV", "methods_and_checks": [{"for": ["Ge", "Sn", "Ti", "Zr"], "about": "Plane-wave PAW DFT on slabs in VASP 6.6.1, with no zero-point terms. A learned potential proposed the structures, r²SCAN+rVV10 converged them, and any other method is a single point on those. Where 17 saddles from the same search were set against experiments, mostly for small molecules on silicon and metals, r²SCAN+rVV10's energy from the gas was off by 0.38 eV on average (70% of their mean size), and too low in 16. Against seven measured activation energies of eliminations from silanes, halodisilanes and germanes in the gas, r²SCAN+rVV10 with zero-point terms was off by 0.18 eV on average (8%), and missed our mark on the changes between like reactions (0.28 eV off, or about 100% of their mean size). On those molecules ωB97M-V (7%) and CCSD(T) (5%) met our marks. The highest step of one atom's removal didn't predict the measured activation energies of eight whole etches of Si and SiO₂, and missed our mark. Three of those, all by halogens or their atoms, had a stage for which no path to a stable product was found, and the other five were off by 0.8 eV on average (about 80%). These checks, and any counts of repeated searches, are from calculations in our DFT code, another code. The quickest 26 of 28 steps that were searched afresh in both codes had the same sort of outcome, though in one a search found only a part of the path. Their r²SCAN+rVV10 barriers and other energies differed by a mean 0.018 eV (under 2%), and by at most 0.05 eV but for two reaction energies (0.13 and 0.28 eV), whose searches probably found different products. The other 2 weren't compared. RPBE has no dispersion term, so can put a state that dispersion binds, as it does a large adsorbed molecule, far too high. The methods' agreement is therefore also counted without it. A value “on a cluster” is a hybrid's on the slab, corrected to the named method on a cluster that is cut from it, and so isn't independent of that hybrid's."}, {"for": ["Hf"], "about": "Plane-wave PAW DFT on slabs in VASP 6.6.1, with no zero-point terms. A learned potential proposed the structures, r²SCAN+rVV10 converged them, and any other method is a single point on those. Where 17 saddles from the same search were set against experiments, mostly for small molecules on silicon and metals, r²SCAN+rVV10's energy from the gas was off by 0.38 eV on average (70% of their mean size), and too low in 16. Against seven measured activation energies of eliminations from silanes, halodisilanes and germanes in the gas, r²SCAN+rVV10 with zero-point terms was off by 0.18 eV on average (8%), and missed our mark on the changes between like reactions (0.28 eV off, or about 100% of their mean size). On those molecules ωB97M-V (7%) and CCSD(T) (5%) met our marks. The highest step of one atom's removal didn't predict the measured activation energies of eight whole etches of Si and SiO₂, and missed our mark. Three of those, all by halogens or their atoms, had a stage for which no path to a stable product was found, and the other five were off by 0.8 eV on average (about 80%). These checks, and any counts of repeated searches, are from calculations in our DFT code, another code. The quickest 26 of 28 steps that were searched afresh in both codes had the same sort of outcome, though in one a search found only a part of the path. Their r²SCAN+rVV10 barriers and other energies differed by a mean 0.018 eV (under 2%), and by at most 0.05 eV but for two reaction energies (0.13 and 0.28 eV), whose searches probably found different products. The other 2 weren't compared. RPBE has no dispersion term, so can put a state that dispersion binds, as it does a large adsorbed molecule, far too high. The methods' agreement is therefore also counted without it."}], "members": [{"member": "Ge", "note": "Its own record lists a doubt. In its adsorbed complex a proton is shared or has passed to a base.", "r²SCAN+rVV10": -0.67, "CCSD(T) on a cluster": -0.6, "HSE06-D3(BJ)": -0.69, "rev-vdW-DF2": -0.65, "RPBE": -0.69, "ωB97M-V on a cluster": -0.65}, {"member": "Hf", "note": "Its own record lists a doubt.", "r²SCAN+rVV10": -1.45, "HSE06-D3(BJ)": -1.48, "rev-vdW-DF2": -1.4, "RPBE": -1.42}, {"member": "Sn", "note": "Its own record lists a doubt.", "r²SCAN+rVV10": -1.02, "CCSD(T) on a cluster": -0.95, "HSE06-D3(BJ)": -1.03, "rev-vdW-DF2": -0.98, "RPBE": -1.02, "ωB97M-V on a cluster": -1.0}, {"member": "Ti", "note": "Its own record lists a doubt. In its adsorbed complex a proton is shared or has passed to a base.", "r²SCAN+rVV10": -1.35, "HSE06-D3(BJ)": -1.35, "rev-vdW-DF2": -1.3, "RPBE": -1.33, "ωB97M-V on a cluster": -1.29}, {"member": "Zr", "note": "Its own record lists a doubt.", "r²SCAN+rVV10": -1.52, "HSE06-D3(BJ)": -1.53, "rev-vdW-DF2": -1.45, "RPBE": -1.47, "ωB97M-V on a cluster": -1.48}], "agreement": {"margin": 0.03, "all methods but CCSD(T) on a cluster and RPBE and ωB97M-V on a cluster": {"on_each_member's_sign": {"agree": 5, "disagree": 0}, "on_each_pair's_order": {"agree": 10, "disagree": 0}}, "all methods": {"on_each_member's_sign": {"agree": 5, "disagree": 0}, "on_each_pair's_order": {"agree": 10, "disagree": 0}}, "HSE06-D3(BJ) against r²SCAN+rVV10": {"on_each_member's_sign": {"agree": 5, "disagree": 0}, "on_each_pair's_order": {"agree": 10, "disagree": 0}, "mean_difference": -0.014, "mean_absolute_difference_as_percent_of_the_mean_size": 1.2, "mean_absolute_difference_in_changes_between_members_as_percent_of_their_mean_size": 3.3}, "rev-vdW-DF2 against r²SCAN+rVV10": {"on_each_member's_sign": {"agree": 5, "disagree": 0}, "on_each_pair's_order": {"agree": 10, "disagree": 0}, "mean_difference": 0.046, "mean_absolute_difference_as_percent_of_the_mean_size": 3.8, "mean_absolute_difference_in_changes_between_members_as_percent_of_their_mean_size": 5.2}, "RPBE against r²SCAN+rVV10": {"on_each_member's_sign": {"agree": 5, "disagree": 0}, "on_each_pair's_order": {"agree": 10, "disagree": 0}, "mean_difference": 0.016, "mean_absolute_difference_as_percent_of_the_mean_size": 2.0, "mean_absolute_difference_in_changes_between_members_as_percent_of_their_mean_size": 8.0}, "ωB97M-V on a cluster against r²SCAN+rVV10": {"on_each_member's_sign": {"agree": 4, "disagree": 0}, "on_each_pair's_order": {"agree": 6, "disagree": 0}, "mean_difference": 0.035, "mean_absolute_difference_as_percent_of_the_mean_size": 3.1, "mean_absolute_difference_in_changes_between_members_as_percent_of_their_mean_size": 4.9}, "CCSD(T) on a cluster against r²SCAN+rVV10": {"on_each_member's_sign": {"agree": 2, "disagree": 0}, "on_each_pair's_order": {"agree": 1, "disagree": 0}, "mean_difference": 0.07, "mean_absolute_difference_as_percent_of_the_mean_size": 8.3, "mean_absolute_difference_in_changes_between_members_as_percent_of_their_mean_size": 0.0}}}]}